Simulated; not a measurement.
{"formula": "PbGe(BO3)2", "space_group": "R-3", "property": "orbital make-up of the electronic states", "method": {"name": "r²SCAN, with Löwdin's projections of the states", "program": "our DFT code", "known_error": "In our tests on 61 crystals, our DFT code and VASP agreed within 0.05 eV on a centre and 1 point on a share nine times in ten, but another choice of orbitals often changes a share by 10 to 60% of itself, and typically moves a centre by 0.1 eV, or by 0.3 for an early metal's d and 0.7 for a metal's p."}, "notes": ["Our DFT code projects the states on free atoms' orbitals, made orthogonal by Löwdin's method, and our own script averages over energy, so counts and shares are approximate.", "A shell's centre is the mean energy of the middle 80% of its filled states, over all its element's atoms, and its marks are the means around their 10% and 90% points. Its count includes its share of the bonds, so a formally empty shell has one too.", "What a shell has below the lowest energy that is counted, as in the 2s bands of N, O and F, is left out, so its count can be short.", "Energies are from the valence-band top, and states are counted down to −12 eV, or −17 for Pb 6s and Ge 4s. A shell may have gaps between its marks, so its centre is a mean and needn't be a level. Weight in a distant band can pull a mark far out, and the centre too.", "The shares of the highest filled and the lowest empty state are means over any states that are degenerate with them. Those within 0.3 eV can differ, since a flatter band nearby can outweigh that state.", "The rest of the states lies in shells that aren't named, such as most elements' outer s, or in no orbital, as between the atoms.", "These states are calculated without spin–orbit coupling, which would split Pb 6p.", "The remaining notes are on the crystal's structure and ground state.", "The gap in r²SCAN is typically 20 to 30% too narrow, by our tests.", "With spin–orbit coupling a gap in r²SCAN is usually too narrow, so it needn't be nearer the real one than the gap without."], "values": {"filled_shells": {"Pb 6s": {"electrons_per_atom": 1.9, "centre_eV": -4.96, "lower_mark_eV": -7.3, "upper_mark_eV": -0.3}, "Pb 6p": {"electrons_per_atom": 0.8, "centre_eV": -3.27, "lower_mark_eV": -5.6, "upper_mark_eV": -1.6}, "Ge 4s": {"electrons_per_atom": 0.6, "centre_eV": -9.05, "lower_mark_eV": -9.8, "upper_mark_eV": -5.1}, "Ge 4p": {"electrons_per_atom": 1.0, "centre_eV": -6.01, "lower_mark_eV": -7.5, "upper_mark_eV": -2.6}, "B 2p": {"electrons_per_atom": 1.0, "centre_eV": -4.98, "lower_mark_eV": -7.3, "upper_mark_eV": -2.3}, "O 2p": {"electrons_per_atom": 5.0, "centre_eV": -3.25, "lower_mark_eV": -7.1, "upper_mark_eV": -0.9}}, "shares_within_0.3_eV_of_the_valence_band_top_percent": {"O 2p": 76, "Pb 6s": 19, "B 2p": 1, "Ge 4p": 1, "the rest": 3}, "shares_within_0.3_eV_of_the_conduction_band_bottom_percent": {"Ge 4s": 35, "B 2p": 21, "O 2p": 14, "Pb 6p": 8, "the rest": 21}, "shares_of_the_highest_filled_state_percent": {"O 2p": 78, "Pb 6s": 19, "the rest": 2}, "shares_of_the_lowest_empty_state_percent": {"Ge 4s": 35, "B 2p": 19, "O 2p": 11, "Pb 6p": 11, "the rest": 25}}, "structure": {"cell": {"a": 4.8, "c": 16.592}, "sites": [["Pb", "3a", 0, 0, 0], ["Ge", "3b", 0, 0, 0.5], ["B", "6c", 0, 0, 0.2284], ["O", "18f", 0.0202, 0.4186, 0.8997]], "relaxed_in": "r²SCAN", "starting_structure": "a calculated one, made by putting other elements into a structure from the Materials Project or the Crystallography Open Database and relaxing it with the learned potential PET-OMat"}, "ground_state": {"method": "r²SCAN", "program": "our DFT code", "energy_above_hull_meV_per_atom": 26, "magnetic_order": "none"}, "run_times": {"this_property": ["Our DFT code, r²SCAN single point with density of states (10 atoms, 6×6×6 k-mesh, 14×14×14 k-mesh for the density of states): 23 s on 16 vCPUs (Intel Xeon)."]}}